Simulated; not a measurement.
{"formula": "CsKNbCl6", "space_group": "P-31c", "property": "a calculation that gave no result", "of": {"calculation": "magnetocrystalline anisotropy", "settings": {"functional": "r2SCAN", "self-consistent": false}}, "method": {"name": "magnetocrystalline anisotropy, for the crystal as relaxed in r²SCAN+rVV10", "program": "dft"}, "notes": ["The remaining notes are on the crystal's structure and ground state.", "Without a U, the gap in r²SCAN+rVV10 of a compound with moments on an open d shell can be several times too narrow.", "r²SCAN+rVV10 can choose the wrong magnetic order, or give one to a crystal that really has none."], "caution": "The crystal's structure or ground state is in some doubt; see the notes after the results.", "structure": {"cell": {"a": 7.582, "c": 12.627}, "sites": [["Cs", "2b", 0, 0, 0], ["K", "2c", "1/3", "2/3", 0.25], ["Nb", "2d", "2/3", "1/3", 0.25], ["Cl", "12i", 0.0669, 0.4135, 0.6379]], "relaxed_in": "r²SCAN+rVV10", "starting_structure": "a calculated one from the Alexandria database"}, "ground_state": {"method": "r²SCAN+rVV10", "program": "dft", "energy_above_hull_meV_per_atom": 92, "magnetic_order": "ferromagnetic", "kind_of_order_is_decided_in_this_method": false}, "notes_on_the_results": {"notes": ["The anisotropy is not settled, since second variation couldn't be solved, and self-consistent runs alone aren't made for an order of so low a symmetry. The finest k-mesh has 24 points, with a smearing of 0.05 eV.", "The remaining notes are on the crystal's structure and ground state.", "The magnetic order is undecided, since the lowest states are too close to rank with confidence. The spins lie 7.6 Å or more apart and hardly couple, so they would be paramagnetic at all but the lowest temperatures.", "The gap depends on the order: in r²SCAN+rVV10 and on the same k-points, another state, with opposed spins and no net moment, has a gap that is 0.09 eV wider.", "A distortion to a lower symmetry strains the crystal by up to 0.3% and shifts atoms by up to 0.05 Å, which is averaged out in the structure that is given."]}, "run_times": {"this_calculation": ["r²SCAN single point with force-theorem magnetic anisotropy, stopped by an error (18 atoms, 24 k-points, spin-polarised): 92 s on 16 vCPUs (Intel Xeon).", "r²SCAN single point (18 atoms, 24 k-points, spin-polarised): 40 s on 16 vCPUs (Intel Xeon).", "pymatgen, Ewald sums of magnetic dipoles: 1 s on 4 vCPUs (Intel Xeon).", "Together these used 35 vCPU-minutes."]}}